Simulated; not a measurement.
{"formula": "Ag2GeO3", "space_group": "P2_12_12_1", "property": "electric field gradients and quadrupole couplings", "method": {"name": "r²SCAN", "program": "dft", "known_error": "In our tests on 74 crystals, 83 quadrupole couplings of various elements lay typically 10% from the measured ones, and within 25% four times in five, though small ones can be far off."}, "notes": ["The gradients are for atoms at rest. Vzz is the tensor's principal value of largest size. A coupling is the size of eQVzz/h, for the isotope's tabulated quadrupole moment Q (Stone, IAEA, INDC(NDS)-0833, 2021). A site's number counts its element's sites in the structure's order.", "The remaining notes are on the crystal's structure and ground state.", "r²SCAN puts Cu's and Ag's filled d levels too high, so such a compound's gap is typically 0.8 to 1.5 eV too narrow, and can close."], "caution": "Some of these results are doubtful; see the notes after them.", "structure": {"cell": {"a": 4.655, "b": 6.989, "c": 10.562}, "sites": [["Ag", "4a", 0.0176, 0.1038, 0.2732], ["Ag", "4a", 0.0906, 0.129, 0.6245], ["Ge", "4a", 0.0195, 0.6319, 0.5646], ["O", "4a", 0.1507, 0.9154, 0.9592], ["O", "4a", 0.1947, 0.6435, 0.7108], ["O", "4a", 0.2277, 0.3279, 0.9404]], "relaxed_in": "r²SCAN", "starting_structure": "a calculated one from the Materials Project"}, "values": {"sites": {"Ag1": {"Vzz_1e21_V_per_m2": 13.4, "asymmetry": 0.57}, "Ag2": {"Vzz_1e21_V_per_m2": -13.3, "asymmetry": 0.72}, "Ge": {"Vzz_1e21_V_per_m2": -6.85, "asymmetry": 0.83, "isotope": "73Ge", "quadrupole_coupling_size_MHz": 32.5, "highest_NQR_line_MHz": 5.09}, "O1": {"Vzz_1e21_V_per_m2": 8.15, "asymmetry": 0.67, "Vzz_axis": "towards a neighbouring Ge", "isotope": "17O", "quadrupole_coupling_size_MHz": 5.05, "highest_NQR_line_MHz": 1.41}, "O2": {"Vzz_1e21_V_per_m2": 6.94, "asymmetry": 0.41, "Vzz_axis": "towards a neighbouring Ge", "isotope": "17O", "quadrupole_coupling_size_MHz": 4.3, "highest_NQR_line_MHz": 1.25}, "O3": {"Vzz_1e21_V_per_m2": 10.0, "asymmetry": 0.74, "Vzz_axis": "at 27° to its shortest bond (to Ge)", "isotope": "17O", "quadrupole_coupling_size_MHz": 6.22, "highest_NQR_line_MHz": 1.72}}}, "ground_state": {"method": "r²SCAN", "program": "dft", "energy_above_hull_meV_per_atom": 15, "magnetic_order": "none"}, "notes_on_the_results": {"notes": ["By Löwdin's projections, O1's p orbital along the axis of Vzz holds 1.56 electrons, and the two across it 1.77 each on average; O2's p orbital along the axis of Vzz holds 1.58 electrons, and the two across it 1.76 each on average; O3's p orbital along the axis of Vzz holds 1.51 electrons, and the two across it 1.78 each on average. These counts move charge from anions to cations, so they compare only between sites with like neighbours, and to about 0.03 electron. They can explain a change of tens of percent in a gradient, but no smaller one.", "Where the asymmetry is near 1, Vzz's sign and axis say little."]}, "run_times": {"this_property": ["r²SCAN single point with electric field gradients (24 atoms, 120 k-points): 17 s on 16 vCPUs (AMD EPYC).", "r²SCAN single point (24 atoms, 120 k-points): 16 s on 16 vCPUs (AMD EPYC).", "Together these used 8.8 vCPU-minutes."]}}